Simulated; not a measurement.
{"material": "amorphous Sb₂₁Ge₁₂Se₅₀Te₁₇", "family": "selector and phase-change alloys", "design": {"base": "Se", "second": "Te", "second_percent": 17, "third": "Ge", "third_percent": 12, "fourth": "Sb", "fourth_percent": 21}, "nominal_atomic_percent": {"Ge": 12.0, "Sb": 21.0, "Se": 50.0, "Te": 17.0}, "method": "One cell of this glass, which learned potentials quenched from the melt and DFT then relaxed. One cell's values scatter about the glass's. The melts were cooled under a load, which was chosen to bring six trial glasses near their measured densities. So fast a quench leaves more disorder than a real glass has, and the composition may really crystallise or unmix. VASP then calculated the cells in r²SCAN+rVV10 at one k-point, without spin. A cell counts as relaxed if no force is over 0.15 eV/Å. A learned potential proposes how the ions follow a strain or a field, and directions in which it slides are pinned. That can leave one cell's modulus a fifth too high. The moduli are Voigt's averages, an upper bound. Neighbours are counted within 0.4 Å of the sum of their covalent radii but not across four-membered rings, and their means are over the atoms. The mean bond length averages each kind of bond's median. The formation energy is from the elements' crystals and molecules, whose runs had their own cutoff and k-meshes, with no correction. The electrons' responses are plain r²SCAN's. The spectrum is of independent electrons on a finer mesh, with the empty bands raised by HSE06's shift. Tauc's line is fitted where α is 100,000 to 400,000 per cm. The index is at 1550 nm, from that spectrum alone. The index leaves out the defects' absorption, below the Tauc gap or under 0.25 eV in r²SCAN. A nearly gapless cell's index can be a fifth from the others'.", "check_against_measurements": {"summary": "Against measurements on chalcogenide films and glasses, this method's mean error, and its root-mean-square error in a change, were: density 3% low and 4% (32 cases, and 1 with no value); Young's modulus 14% low and 20% (32 cases); index 7% high and 11% (18 cases); dielectric constant κ 4% high and 24% (8 cases, and 2 with no value); Tauc gap 22% low and 29% (27 cases). Over amorphous materials of all sorts, they were 1% high and 2% for 50 bond lengths, and 1% high and 13% for 53 coordination numbers. Between like materials the Tauc gap did no better than predicting no change. There were too few cases to judge dielectric constant κ. No formation energy or thermal conductivity was compared.", "properties": {"density": {"bar": "met", "least_change_taken_as_resolved": "10%"}, "Young's modulus": {"bar": "missed, with an error in a change of 20%, against a bar of 13% and 44% for predicting no change", "least_change_taken_as_resolved": "22%"}, "refractive index": {"bar": "missed, with an error in a change of 11%, against a bar of 3.5% and 22% for predicting no change", "least_change_taken_as_resolved": "13%"}, "mean bond length": {"bar": "missed, with an error in a change of 2.7% among films, against a bar of 2% and 22% for predicting no change", "least_change_taken_as_resolved": "4%"}, "mean coordination number": {"bar": "missed, with an error in a change of 13% (15% among films), against a bar of 10% and 69% for predicting no change", "least_change_taken_as_resolved": "17%"}}, "failed": {"Tauc gap, between like materials": "an error in a change of 29%, against a bar of 9% and 24% for predicting no change"}}, "atoms_in_the_cell": {"Ge": 12, "Sb": 22, "Se": 51, "Te": 17}, "density_g_per_cm3": 5.137, "youngs_modulus_gpa": 21.108, "mean_coordination": 2.549, "mean_bond_length_angstrom": 2.589, "formation_energy_ev_per_atom": -0.141, "static_dielectric_constant": 21.676, "refractive_index": 3.314, "tauc_gap_ev": 1.121, "bulk_modulus_gpa": 16.624, "shear_modulus_gpa": 8.192, "electronic_dielectric_constant": 10.187, "hse06_gap_between_levels_at_gamma_ev": 1.229, "failures": [], "structure_from_the_learned_potential": {"cubic_cell_side_angstrom": 14.61, "positions_angstrom": {"Ge": [[13.999, 1.344, 12.47], [10.507, 6.121, 4.591], [11.53, 3.12, 6.125], [8.151, 14.126, 11.208], [0.123, 9.81, 8.342], [4.392, 1.376, 4.802], [14.019, 4.58, 3.809], [4.951, 3.094, 8.3], [10.78, 7.078, 10.406], [7.823, 8.702, 8.751], [12.775, 9.352, 4.95], [3.965, 9.896, 3.488]], "Sb": [[0.533, 12.544, 4.632], [7.969, 5.115, 8.588], [10.828, 14.121, 13.694], [11.308, 12.707, 2.665], [7.172, 2.65, 13.794], [9.433, 5.511, 0.3], [2.801, 12.914, 7.535], [0.227, 5.829, 10.495], [14.526, 14.296, 1.03], [3.885, 7.805, 11.036], [5.247, 5.948, 14.516], [2.233, 4.909, 7.32], [7.41, 10.687, 3.765], [13.895, 2.142, 8.894], [10.762, 8.588, 1.982], [9.756, 11.639, 9.11], [3.137, 9.081, 0.004], [4.653, 8.73, 6.697], [5.574, 12.344, 13.029], [3.802, 0.155, 1.103], [1.943, 11.212, 11.082], [2.699, 4.518, 3.251]], "Se": [[9.502, 11.242, 6.478], [7.035, 7.024, 10.201], [8.952, 14.129, 8.986], [8.988, 12.392, 12.596], [0.891, 14.329, 6.483], [12.761, 11.705, 5.478], [1.708, 8.319, 12.44], [10.11, 2.368, 4.425], [3.857, 13.959, 3.633], [13.746, 8.181, 6.708], [13.488, 14.565, 3.355], [5.77, 14.123, 11.11], [7.213, 8.226, 6.525], [2.759, 3.151, 9.224], [0.986, 6.172, 4.533], [13.07, 3.104, 11.205], [11.97, 5.362, 2.866], [6.74, 3.207, 9.898], [12.8, 14.408, 11.052], [8.769, 3.146, 1.177], [0.591, 3.593, 1.986], [4.432, 2.647, 1.459], [10.433, 8.554, 4.821], [9.802, 8.009, 12.456], [13.275, 9.232, 2.627], [2.388, 2.614, 5.11], [13.006, 1.597, 0.008], [13.067, 7.766, 10.337], [13.746, 2.811, 5.38], [1.682, 10.675, 6.612], [14.066, 4.707, 8.234], [9.421, 10.832, 1.716], [2.82, 6.66, 0.937], [11.443, 1.747, 8.032], [10.201, 8.449, 8.519], [2.942, 12.248, 13.359], [2.068, 13.567, 9.913], [7.266, 10.815, 9.548], [10.195, 4.82, 10.113], [4.207, 7.669, 4.37], [7.731, 5.134, 12.966], [9.827, 14.469, 1.45], [5.591, 10.547, 1.87], [1.949, 7.126, 8.921], [4.911, 11.043, 5.412], [1.902, 10.26, 2.551], [11.065, 5.379, 6.737], [5.537, 8.276, 13.337], [11.587, 4.881, 13.357], [4.179, 10.301, 10.119], [6.182, 14.033, 0.375]], "Te": [[12.96, 12.103, 0.161], [5.332, 0.752, 7.175], [7.999, 2.176, 5.983], [7.443, 7.421, 2.13], [8.046, 5.545, 4.007], [1.962, 1.392, 12.635], [9.299, 1.701, 12.143], [7.28, 13.526, 4.086], [4.167, 4.608, 12.168], [6.302, 2.554, 3.529], [13.258, 6.495, 14.24], [5.159, 5.141, 6.764], [1.901, 4.044, 13.611], [11.845, 8.95, 13.612], [12.989, 11.877, 8.425], [13.129, 11.868, 11.272], [9.747, 13.522, 5.325]]}}, "structure_relaxed_by_dft": {"cubic_cell_side_angstrom": 14.66, "positions_angstrom": {"Ge": [[14.079, 1.313, 12.474], [10.588, 6.141, 4.597], [11.574, 3.152, 6.143], [8.196, 14.11, 11.249], [0.013, 9.807, 8.31], [4.405, 1.366, 4.881], [14.128, 4.633, 3.882], [4.985, 3.081, 8.318], [10.771, 7.114, 10.43], [7.792, 8.704, 8.745], [12.798, 9.322, 4.841], [4.021, 9.971, 3.456]], "Sb": [[0.509, 12.517, 4.592], [7.981, 5.149, 8.583], [10.87, 14.036, 13.733], [11.448, 12.694, 2.64], [7.142, 2.565, 13.741], [9.435, 5.351, 0.378], [2.769, 12.82, 7.595], [0.174, 5.9, 10.556], [14.605, 14.458, 1.083], [3.917, 7.847, 11.249], [5.363, 5.953, 0.025], [2.268, 4.997, 7.443], [7.542, 10.709, 3.658], [13.942, 2.185, 8.883], [10.728, 8.536, 1.875], [9.746, 11.635, 9.017], [3.314, 9.202, 0.072], [4.691, 8.879, 6.711], [5.527, 12.47, 13.093], [3.788, 0.181, 1.175], [1.917, 11.286, 11.371], [2.757, 4.512, 3.319]], "Se": [[9.451, 11.303, 6.378], [7.036, 7.04, 10.226], [9.014, 14.15, 9.028], [8.875, 12.378, 12.708], [0.942, 14.293, 6.43], [12.789, 11.651, 5.419], [1.763, 8.26, 12.712], [10.164, 2.353, 4.448], [3.836, 14.021, 3.691], [13.686, 8.182, 6.67], [13.469, 14.587, 3.42], [5.823, 14.239, 11.168], [7.21, 8.222, 6.504], [2.817, 3.193, 9.309], [1.075, 6.211, 4.593], [13.215, 3.135, 11.232], [12.072, 5.368, 2.909], [6.801, 3.187, 9.887], [12.788, 14.511, 11.032], [8.606, 3.007, 1.175], [0.625, 3.669, 2.038], [4.415, 2.67, 1.549], [10.439, 8.586, 4.699], [9.784, 8.045, 12.488], [13.27, 9.199, 2.522], [2.427, 2.652, 5.186], [12.977, 1.553, 14.574], [13.039, 7.825, 10.27], [13.802, 2.836, 5.429], [1.628, 10.63, 6.573], [14.17, 4.744, 8.259], [9.442, 10.826, 1.636], [3.17, 6.926, 1.259], [11.455, 1.823, 8.084], [10.169, 8.438, 8.51], [2.891, 12.657, 13.443], [1.796, 13.443, 9.89], [7.198, 10.853, 9.399], [10.188, 4.858, 10.157], [4.202, 7.765, 4.413], [7.787, 5.046, 13.0], [10.007, 14.505, 1.457], [5.638, 10.634, 1.816], [1.934, 7.195, 9.017], [4.933, 11.146, 5.361], [1.977, 10.365, 2.436], [11.059, 5.409, 6.77], [5.686, 8.223, 13.408], [11.544, 4.935, 13.371], [4.182, 10.425, 10.464], [6.174, 14.116, 0.407]], "Te": [[13.317, 12.156, 0.158], [5.29, 0.692, 7.248], [8.08, 2.139, 6.038], [7.517, 7.578, 2.226], [8.16, 5.536, 3.937], [2.02, 1.359, 12.842], [9.401, 1.598, 12.23], [7.371, 13.588, 4.022], [4.255, 4.657, 12.291], [6.317, 2.547, 3.605], [13.21, 6.546, 14.27], [5.231, 5.134, 6.778], [1.868, 4.069, 13.506], [11.847, 9.021, 13.563], [12.928, 11.932, 8.397], [12.982, 11.961, 11.203], [9.838, 13.578, 5.244]]}}, "run_times": ["melt and quench on a learned NEP in LAMMPS, and an anneal on PET-MAD-S 1.6, 6 runs (98 to 102 atoms): 1,063 to 1,152 s each on 4 vCPUs (AMD EPYC).", "r²SCAN+rVV10 relaxation in VASP, 6 runs (98 to 102 atoms): 468 to 2,117 s each on 16 vCPUs (AMD EPYC, Intel Xeon).", "r²SCAN response to a field in VASP, 3 runs (98 to 102 atoms): 1,544 to 5,396 s each on 16 vCPUs (AMD EPYC, Intel Xeon).", "r²SCAN+rVV10 force constants in VASP, 2 runs (98 to 102 atoms): 711 to 735 s each on 16 vCPUs (AMD EPYC, Intel Xeon).", "r²SCAN+rVV10 elastic constants in VASP, 5 runs (98 to 102 atoms): 819 to 1,299 s each on 16 vCPUs (AMD EPYC).", "HSE06 levels in VASP, 4 runs (98 to 102 atoms): 204 to 354 s each on 16 vCPUs (AMD EPYC).", "r²SCAN optical spectrum in VASP, 4 runs (98 to 102 atoms): 540 to 865 s each on 16 vCPUs (AMD EPYC, Intel Xeon).", "r²SCAN response to a field in VASP, with no result: 76 s on 16 vCPUs (Intel Xeon).", "r²SCAN+rVV10 force constants in VASP, with no result: 280 s on 16 vCPUs (AMD EPYC).", "r²SCAN+rVV10 elastic constants in VASP, with no result: 236 s on 16 vCPUs (Intel Xeon)."]}